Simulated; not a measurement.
{"formula": "InPuOS2", "space_group": "P4/nmm", "property": "band gap", "method": {"name": "HSE06, without phonons or spin–orbit coupling", "program": "dft", "known_error": "In our tests HSE06 left no gap in two magnets that are measured to have one of about 1 eV or more."}, "notes": ["The calculation keeps the crystal's symmetry, so it could miss a gap that needs orbitals or charges to order, or atoms to pair.", "The remaining notes are on the crystal's structure and ground state.", "A partly filled 5f shell has several states in r²SCAN, and a calculation can end in one that is up to 0.1 eV per atom above the lowest, with another gap and another ranking of the magnetic orders.", "r²SCAN puts the filled 5f levels of plutonium too high and the empty ones too low, which can close a gap, and then makes its magnetic order unreliable.", "r²SCAN can give a metal moments that are too large, or that the real one lacks, and can choose the wrong order."], "caution": "The crystal's structure or ground state is in some doubt; see the notes after the results.", "structure": {"origin_choice": 2, "cell": {"a": 3.85, "c": 13.085}, "sites": [["In", "2c", 0.25, 0.25, 0.3883], ["Pu", "2c", 0.25, 0.25, 0.902], ["O", "2a", 0.75, 0.25, 0], ["S", "2c", 0.25, 0.25, 0.1958], ["S", "2c", 0.25, 0.25, 0.5991]], "relaxed_in": "r²SCAN", "starting_structure": "a calculated one from the Alexandria database"}, "values": {"band_gap_eV": 0.0}, "ground_state": {"method": "r²SCAN", "program": "dft", "energy_above_hull_meV_per_atom": 0, "band_gap_eV": 0.0, "band_gap_with_spin_orbit_eV": 0.0, "magnetic_order": "ferromagnetic", "kind_of_order_is_decided_in_this_method": false}, "notes_on_the_results": {"notes": ["Neither spin has a gap at the Fermi level in HSE06.", "The remaining notes are on the crystal's structure and ground state.", "The ground state's moments on plutonium are the spins alone, without the orbital moments that spin–orbit coupling brings. The real moments on plutonium, and their order, may be quite different, or they may vanish.", "The magnetic order is undecided, since an order that lay near or below parallel spins in rougher runs has no final run on this structure.", "A distortion to a lower symmetry strains the crystal by up to 0.3% and shifts atoms by up to 0.01 Å, which is averaged out in the structure that is given.", "Spin–orbit coupling takes the ground state's density of states at the Fermi level from 0.41 to 0.52 per eV per atom."]}, "run_times": {"this_property": ["HSE06 single point with band energies, 2 runs (40 atoms, 18 k-points, bands at 8 k-points, spin-polarised): 60 to 89 min each on 32 vCPUs (Intel Xeon).", "PBEsol+U single point, 3 runs (40 atoms, 9 k-points, spin-polarised): 93 s to 4.6 min each on 4 vCPUs (Intel Xeon), summing to 8.0 min.", "PBEsol+U single point (40 atoms, 9 k-points, spin-polarised): 3.5 min on 16 vCPUs (AMD EPYC).", "PBEsol+U search for the lowest filling of the orbitals (40 atoms, 9 k-points, spin-polarised, light settings): 3.4 min on 16 vCPUs (AMD EPYC).", "Together these used 82 vCPU-hours."]}}